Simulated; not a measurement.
{"formula": "Sc3CrS6", "space_group": "R-3", "property": "magnetic ground state among collinear orders", "method": {"name": "r²SCAN", "program": "dft", "known_error": "On insulators without a U in our tests, it told rightly whether a magnet has a net moment or is an antiferromagnet in 124 of 135, missed measured ordered moments by 0.4 μB on average, and gave an order to 9 of 22 that really have none. Its competing phases and elements may have used one too. Put on one zero, their energies agreed within 0.13 meV per atom in nine of ten, but about one magnetic run in fifty ended in another state."}, "notes": ["The moments are spins alone, and a site's is that within a sphere whose radius is about 0.4 of its atom's shortest bond."], "caution": "Some of these results are doubtful; see the notes after them.", "structure": {"cell": {"a": 6.378, "c": 17.191}, "sites": [["Sc", "3a", 0, 0, 0], ["Sc", "6c", 0, 0, 0.3163], ["Cr", "3b", 0, 0, 0.5], ["S", "18f", 0.0149, 0.3151, 0.5835]], "relaxed_in": "r²SCAN", "starting_structure": "a calculated one from the Alexandria database"}, "values": {"magnetic_order": "ferromagnetic", "kind_of_order_is_decided_in_this_method": true, "net_moment_μB_per_formula_unit": 3.0, "magnetisation_T": 0.17, "site_moments_μB": {"Cr": 2.72}, "list_of_orders": [{"order": "parallel spins", "energy_meV_per_magnetic_atom": 0}, {"order": "spins opposed in 1/3 of the Cr–Cr pairs at 6.38 Å and 1/6 at 6.81 Å", "energy_meV_per_magnetic_atom": 0.8}, {"order": "spins opposed in 2/3 of the Cr–Cr pairs at 6.38 Å and 1/3 at 6.81 Å", "energy_meV_per_magnetic_atom": 1.9}, {"order": "spins opposed in 2/3 of the Cr–Cr pairs at 6.38 Å and 2/3 at 6.81 Å", "energy_meV_per_magnetic_atom": 5.0}]}, "ground_state": {"method": "r²SCAN", "program": "dft", "energy_above_hull_meV_per_atom": 54}, "notes_on_the_results": {"notes": ["By their coarse meshes of k-points, the list's energies can be several meV off.", "This is the lowest state found from six collinear starts. The list's distances and energies, per Cr, are from rougher runs with fewer k-points, on the structure relaxed from parallel spins. With the full k-points, and relaxed only where that promised a gain, the best other state of short period lies 1.9 meV per Cr higher. An order that turns over less often, as with two layers up and two down, lies closer to parallel spins, at +0.9 meV per Cr with the full k-points, but isn't counted as the best other state. The list leaves out further states, from +7.6 up.", "Without a U, the gap in r²SCAN of a compound with moments on an open d shell can be several times too narrow."]}}